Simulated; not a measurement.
{"formula": "C6H6BrClKNO3S", "space_group": "P2_1/c", "property": "band gap under pressure", "method": {"name": "r²SCAN+rVV10, from cells of slightly less and more volume with the shape and atoms relaxed, at 0 K", "program": "dft", "known_error": "In our tests of r²SCAN on nine mostly stiff crystals without moments, the gap's dE/d ln V was on average 1.0 eV from the measured one and its dE/dP 7 meV per GPa, though a soft crystal's error per GPa can be many times that."}, "notes": ["Its molecules, chains or layers are only weakly bound to one another, so the modulus, and any slope per GPa, is rough.", "The remaining notes are on the crystal's structure and ground state.", "The gap in r²SCAN+rVV10 is typically 20 to 30% too narrow, by our tests."], "caution": "Some of these results are doubtful; see the notes after them.", "values": {"gap_slope_with_pressure_meV_per_GPa": -23.9, "gap_slope_with_log_volume_eV": 0.37, "least_direct_gap_slope_with_log_volume_eV": 0.13, "hydrostatic_bulk_modulus_GPa": 15.4}, "structure": {"cell": {"a": 15.489, "b": 9.92, "c": 6.65, "beta": 99.96}, "sites": [["K", "4e", 0.0591, 0.1147, 0.3779], ["C", "4e", 0.266, 0.0569, 0.8823], ["C", "4e", 0.3067, 0.1819, 0.8936], ["C", "4e", 0.3065, 0.5566, 0.3174], ["C", "4e", 0.3896, 0.1944, 0.8419], ["C", "4e", 0.3889, 0.5448, 0.264], ["C", "4e", 0.4298, 0.0807, 0.779], ["O", "4e", 0.0511, 0.7021, 0.8617], ["O", "4e", 0.099, 0.0047, 0.7673], ["O", "4e", 0.1441, 0.1667, 0.047], ["N", "4e", 0.1617, 0.5897, 0.5932], ["H", "4e", 0.0782, 0.6645, 0.7521], ["H", "4e", 0.0971, 0.7416, 0.4381], ["H", "4e", 0.2743, 0.2694, 0.9427], ["H", "4e", 0.2747, 0.6542, 0.3124], ["H", "4e", 0.4221, 0.2086, 0.3504], ["H", "4e", 0.4219, 0.6324, 0.2168], ["S", "4e", 0.1609, 0.0392, 0.951], ["Br", "4e", 0.2452, 0.5649, 0.8394], ["Cl", "4e", 0.4651, 0.5938, 0.7767]], "relaxed_in": "r²SCAN+rVV10", "starting_structure": "a measured one from the Crystallography Open Database"}, "ground_state": {"method": "r²SCAN+rVV10", "program": "dft", "energy_above_hull_meV_per_atom": 347, "band_gap_eV": 3.2, "magnetic_order": "none"}, "notes_on_the_results": {"notes": ["With 2% less and more volume (steps of 0.02 in ln V), and the shape and atoms relaxed, the pressure changes by +0.34 and −0.28 GPa, which is a bulk modulus of 15.4 GPa. Each 1% of volume changes a by 0.21%, b by 0.53% and c by 0.24%, and the angles too.", "The r²SCAN+rVV10 gap changes by −7 meV when squeezed and by +8 meV when stretched, so dE/d ln V is 0.37 eV and dE/dP is −23.9 meV per GPa.", "The least direct gap changes by −2 meV when squeezed and by +3 meV when stretched, so its dE/d ln V is 0.13 eV and its dE/dP is −8.1 meV per GPa.", "A slope of under 1 eV in the volume is within the method's error, so even its sign is unsure."]}, "run_times": {"this_property": ["r²SCAN+rVV10 relaxation in a fixed cell, 7 runs (80 atoms, 40 k-points): from 36 s (4 steps) to 4.2 min (10 steps) on 16 vCPUs, summing to 16 min.", "r²SCAN+rVV10 single point with band energies, 3 runs (80 atoms, 12 k-points, bands at 41 k-points): 22 to 37 s each on 16 vCPUs (AMD EPYC), summing to 84 s.", "Together these used 4.6 vCPU-hours."]}}